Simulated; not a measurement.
{"material": "amorphous Ti₀.₈Ca₀.₂O₁.₈ on Si", "family": "amorphous insulators on silicon, germanium and other cubic channels", "design": {"channel": "Si", "host": "Ti", "guest": "Ca", "share": 0.2, "nitrogen": 0}, "what": "one periodic stack of amorphous Ti₀.₈Ca₀.₂O₁.₈ and Si(001), with two interfaces", "formula": "Ca8Ti32O88Si88", "method": "A stack is periodic, with two abrupt interfaces on Si(001), and has no native oxide, interlayer, hydrogen or fixed charge. The insulator has just enough extra anions to take the electrons of the faces' cut bonds. The insulator was melted and quenched between the faces by the learned potential PET-MAD, with every mass set to 25 u, under restraints that keep the channel whole, its back bonds free of anions, the anions apart and the film unpolarised. Then r²SCAN relaxed it for up to about eight steps at one k-point, with the channel's inner planes held, and lined up the two sides by the potentials at their atoms. The insulator's edges are medians over 6 cells of the glass alone, which PET-MAD quenched and r²SCAN relaxed. They are from PBE0 with 1/ε∞ of exact exchange, in one snapshot of PET-MAD's zero-point and 300 K vibrations. The channel's edges are HSE06's at r²SCAN's lattice, with the valence edge raised as spin–orbit coupling raises r²SCAN's. The code is our DFT code, but for the channel's lattice and spin–orbit shift and the glass's ε∞, which are VASP's.", "check_against_measurements": {"summary": "This method failed its check, against internal photoemission from one group on 12 channels and photoemission from seven groups on silicon. Between channels, a change in the insulator's conduction edge over the channel's valence edge was 0.68 eV off (root mean square), where 0.5 was allowed and predicting no change gives 0.70. A change of insulator was 0.69 eV off for electrons, against 0.64, and 0.87 for holes, against 0.92. Without silica, both were about twice as far off as predicting no change. Against internal photoemission, the conduction edges of insulators other than silica lay 0.5 eV too low on silicon, on average, and 0.5 eV too high on germanium. Barriers for holes were 0.7 eV too high on average, and Al₂O₃'s and HfO₂'s on silicon 0.9 to 2.3 eV too high. Nine of the alloy channels weren't compared, SiGe among them. The channel's gap, which the barrier for electrons subtracts, is unchecked, as are the density, the permittivity and the bonds.", "properties": {}}, "caveats": ["The potential feels no long-range field, and it sets where the ions near the interface end up, and so the interface's dipole. Melting eight pairs again in r²SCAN moved their mean barriers by up to 0.7 eV, and the standard errors leave that out.", "A stack has a gap if r²SCAN gives it over 0.3 eV at its one k-point. The others are averaged in, and the mean is unsound if they are the majority.", "By our own rule, a cell is partly crystallised if its cations' strongest Bragg peak is over half a perfect crystal's. Glassy ones have 0.15 to 0.4 of it, and some lie between.", "The hybrid's gaps of these glasses can miss those of real films by about 2 eV either way. Silica's is 9.9 eV against a measured 8.9 (Afanas'ev and Stesmans, 2000)."], "against_photoemission": "This very pair wasn't compared. In the check's TiO₂ on Si, the barrier for holes is 1.13 eV above one group's measured value. This design may miss by another amount.", "this_stack": {"electron_barrier_ev": 0.84, "hole_barrier_ev": 2.967, "r2scan_gap_at_one_k_point_ev": 0.86}, "mean_of_all_stacks": {"electron_barrier_ev": 0.418, "hole_barrier_ev": 3.389, "percent_with_a_gap": 70.0}, "partly_crystallised": false, "strongest_bragg_peak_of_the_cations": 0.21, "mean_atom_of_the_channel_faces": {"bonds_to_insulator_anions": 2.0, "bonds_to_insulator_cations": 0.0, "bonds_along_the_face": 0.0, "share_with_under_four_bonds": 0.0}, "largest_force_left_ev_angstrom": 0.061, "quench_ps": 14.4, "structure_from_learned_potential": {"lattice_angstrom": [[10.88, 0.0, 0.0], [0.0, 10.88, 0.0], [0.0, 0.0, 30.719]], "sites_fractional": [["Si", 0.0101, 0.0201, 0.4419], ["Si", 0.2238, 0.2239, 0.4403], ["Si", 0.9889, 0.4832, 0.4449], ["Si", 0.2636, 0.7751, 0.4463], ["Si", 0.4718, 0.9818, 0.4401], ["Si", 0.7754, 0.276, 0.4358], ["Si", 0.5188, 0.5228, 0.4409], ["Si", 0.7131, 0.7434, 0.4536], ["Si", 0.1215, 0.3738, 0.3979], ["Si", 0.3703, 0.1248, 0.3966], ["Si", 0.1206, 0.8751, 0.4], ["Si", 0.37, 0.63, 0.4006], ["Si", 0.6251, 0.3814, 0.3968], ["Si", 0.878, 0.1276, 0.3949], ["Si", 0.6215, 0.8743, 0.4002], ["Si", 0.8726, 0.637, 0.4071], ["Si", 0.0018, 0.2515, 0.3519], ["Si", 0.2459, 0.9975, 0.3537], ["Si", 0.9971, 0.7482, 0.3568], ["Si", 0.2499, 0.5009, 0.3556], ["Si", 0.5002, 0.2507, 0.3545], ["Si", 0.7472, 0.9986, 0.3549], ["Si", 0.4984, 0.7498, 0.3547], ["Si", 0.7563, 0.5083, 0.356], ["Si", 0.125, 0.125, 0.3099], ["Si", 0.375, 0.375, 0.3099], ["Si", 0.125, 0.625, 0.3099], ["Si", 0.375, 0.875, 0.3099], ["Si", 0.625, 0.125, 0.3099], ["Si", 0.875, 0.375, 0.3099], ["Si", 0.625, 0.625, 0.3099], ["Si", 0.875, 0.875, 0.3099], ["Si", 0.0, 0.0, 0.2656], ["Si", 0.25, 0.25, 0.2656], ["Si", 0.0, 0.5, 0.2656], ["Si", 0.25, 0.75, 0.2656], ["Si", 0.5, 0.0, 0.2656], ["Si", 0.75, 0.25, 0.2656], ["Si", 0.5, 0.5, 0.2656], ["Si", 0.75, 0.75, 0.2656], ["Si", 0.125, 0.375, 0.2214], ["Si", 0.375, 0.125, 0.2214], ["Si", 0.125, 0.875, 0.2214], ["Si", 0.375, 0.625, 0.2214], ["Si", 0.625, 0.375, 0.2214], ["Si", 0.875, 0.125, 0.2214], ["Si", 0.625, 0.875, 0.2214], ["Si", 0.875, 0.625, 0.2214], ["Si", 0.0, 0.25, 0.1771], ["Si", 0.25, 0.0, 0.1771], ["Si", 0.0, 0.75, 0.1771], ["Si", 0.25, 0.5, 0.1771], ["Si", 0.5, 0.25, 0.1771], ["Si", 0.75, 0.0, 0.1771], ["Si", 0.5, 0.75, 0.1771], ["Si", 0.75, 0.5, 0.1771], ["Si", 0.125, 0.125, 0.1328], ["Si", 0.375, 0.375, 0.1328], ["Si", 0.125, 0.625, 0.1328], ["Si", 0.375, 0.875, 0.1328], ["Si", 0.625, 0.125, 0.1328], ["Si", 0.875, 0.375, 0.1328], ["Si", 0.625, 0.625, 0.1328], ["Si", 0.875, 0.875, 0.1328], ["Si", 0.0007, 0.9988, 0.0888], ["Si", 0.2489, 0.2492, 0.086], ["Si", 0.9962, 0.5025, 0.0848], ["Si", 0.2501, 0.7469, 0.0884], ["Si", 0.4952, 0.0088, 0.0875], ["Si", 0.7459, 0.2528, 0.0875], ["Si", 0.5067, 0.4971, 0.0871], ["Si", 0.7488, 0.7482, 0.0892], ["Si", 0.1219, 0.3726, 0.0402], ["Si", 0.3724, 0.1258, 0.0373], ["Si", 0.1228, 0.8687, 0.0441], ["Si", 0.3771, 0.6219, 0.0453], ["Si", 0.6323, 0.3769, 0.038], ["Si", 0.8719, 0.1254, 0.046], ["Si", 0.6256, 0.8804, 0.0488], ["Si", 0.8611, 0.6263, 0.0397], ["Si", 0.0129, 0.2195, 0.9991], ["Si", 0.2241, 0.004, 0.9963], ["Si", 0.9674, 0.777, 0.0002], ["Si", 0.2667, 0.4871, 0.9991], ["Si", 0.4754, 0.284, 0.9946], ["Si", 0.7648, 0.9825, 0.0029], ["Si", 0.4982, 0.7617, 0.006], ["Si", 0.7723, 0.4844, 0.9867], ["O", 0.4209, 0.6992, 0.6508], ["O", 0.8354, 0.9841, 0.8713], ["O", 0.953, 0.861, 0.6461], ["O", 0.2015, 0.7258, 0.4919], ["Ti", 0.1626, 0.3234, 0.5339], ["O", 0.5651, 0.5708, 0.8729], ["O", 0.0253, 0.15, 0.6483], ["O", 0.0213, 0.0059, 0.7447], ["Ca", 0.7994, 0.5291, 0.7326], ["O", 0.5304, 0.0576, 0.4807], ["O", 0.9504, 0.7694, 0.8299], ["O", 0.1948, 0.2304, 0.5767], ["O", 0.2395, 0.0647, 0.7935], ["O", 0.2633, 0.2698, 0.4888], ["Ti", 0.8722, 0.0731, 0.7394], ["Ti", 0.7636, 0.3166, 0.6136], ["Ti", 0.7874, 0.8072, 0.6642], ["Ti", 0.3332, 0.9068, 0.5828], ["Ti", 0.4569, 0.4745, 0.7704], ["Ti", 0.1399, 0.1488, 0.8324], ["Ti", 0.8451, 0.3191, 0.5241], ["O", 0.5983, 0.5695, 0.7467], ["Ti", 0.9496, 0.5865, 0.8351], ["O", 0.0634, 0.5018, 0.4905], ["Ti", 0.0997, 0.7675, 0.6335], ["O", 0.4469, 0.4063, 0.7144], ["O", 0.202, 0.5592, 0.9594], ["O", 0.8255, 0.4449, 0.5639], ["O", 0.8062, 0.1074, 0.7938], ["O", 0.5738, 0.0325, 0.5675], ["O", 0.2025, 0.7762, 0.6775], ["O", 0.6753, 0.8709, 0.6305], ["O", 0.2776, 0.4292, 0.7827], ["Ti", 0.1407, 0.6174, 0.5333], ["O", 0.7535, 0.7483, 0.8922], ["Ti", 0.3743, 0.6229, 0.6035], ["O", 0.6301, 0.3827, 0.6372], ["O", 0.989, 0.1761, 0.8667], ["O", 0.1011, 0.409, 0.8987], ["Ti", 0.9387, 0.3513, 0.9095], ["O", 0.1109, 0.6603, 0.8737], ["O", 0.4368, 0.2087, 0.6522], ["Ca", 0.0824, 0.0486, 0.5462], ["O", 0.9591, 0.2159, 0.9489], ["O", 0.7865, 0.662, 0.6217], ["Ti", 0.4288, 0.4345, 0.5405], ["O", 0.0791, 0.2476, 0.7884], ["O", 0.6838, 0.8136, 0.802], ["O", 0.4813, 0.2794, 0.5486], ["O", 0.1099, 0.9715, 0.8579], ["O", 0.2118, 0.6685, 0.5894], ["O", 0.1769, 0.813, 0.7856], ["O", 0.4921, 0.7607, 0.9037], ["Ti", 0.5971, 0.7323, 0.7569], ["Ti", 0.3654, 0.8402, 0.6837], ["O", 0.8045, 0.9842, 0.6936], ["Ti", 0.1378, 0.8162, 0.842], ["O", 0.7236, 0.8058, 0.5009], ["O", 0.9017, 0.02, 0.5802], ["O", 0.7706, 0.166, 0.6391], ["Ca", 0.6072, 0.3714, 0.8741], ["Ti", 0.0669, 0.5875, 0.9226], ["O", 0.1129, 0.1071, 0.9909], ["O", 0.1669, 0.9027, 0.5949], ["O", 0.9935, 0.4403, 0.7251], ["O", 0.7381, 0.7349, 0.7149], ["Ca", 0.0097, 0.0167, 0.9218], ["O", 0.3711, 0.4563, 0.6191], ["O", 0.4529, 0.0119, 0.9055], ["O", 0.2526, 0.4765, 0.5415], ["Ti", 0.1283, 0.3791, 0.7581], ["O", 0.3712, 0.8779, 0.4567], ["Ti", 0.3674, 0.8778, 0.9191], ["O", 0.4598, 0.4561, 0.4828], ["Ti", 0.4224, 0.6591, 0.8562], ["Ca", 0.2412, 0.1423, 0.6565], ["O", 0.9924, 0.6382, 0.558], ["Ti", 0.798, 0.8344, 0.845], ["Ti", 0.5861, 0.0997, 0.9213], ["O", 0.2782, 0.9815, 0.7081], ["O", 0.3973, 0.9485, 0.6369], ["Ti", 0.2079, 0.423, 0.8479], ["O", 0.952, 0.9869, 0.488], ["O", 0.9013, 0.428, 0.9672], ["O", 0.1554, 0.2937, 0.7029], ["O", 0.3254, 0.5244, 0.8661], ["O", 0.5303, 0.382, 0.8058], ["O", 0.9164, 0.5328, 0.892], ["O", 0.6523, 0.1515, 0.8721], ["Ti", 0.4681, 0.367, 0.6584], ["O", 0.8809, 0.8968, 0.9838], ["O", 0.619, 0.6251, 0.4573], ["Ti", 0.4732, 0.1141, 0.5346], ["O", 0.7627, 0.2251, 0.5609], ["O", 0.7446, 0.2176, 0.4828], ["O", 0.8115, 0.3164, 0.8738], ["O", 0.902, 0.3994, 0.6404], ["O", 0.0242, 0.6172, 0.6435], ["O", 0.8715, 0.3862, 0.4576], ["Ti", 0.8222, 0.1449, 0.8504], ["Ti", 0.6338, 0.6583, 0.9181], ["O", 0.4034, 0.8466, 0.9781], ["O", 0.2224, 0.9555, 0.945], ["O", 0.5316, 0.2438, 0.9466], ["O", 0.4211, 0.7772, 0.5668], ["O", 0.3259, 0.0326, 0.5429], ["O", 0.1252, 0.1148, 0.4524], ["O", 0.6963, 0.0343, 0.9595], ["O", 0.8825, 0.2259, 0.7171], ["O", 0.5081, 0.5631, 0.5637], ["O", 0.8279, 0.557, 0.8019], ["Ca", 0.5854, 0.0578, 0.6428], ["O", 0.0094, 0.722, 0.9535], ["Ti", 0.9932, 0.3085, 0.6842], ["Ti", 0.9088, 0.5636, 0.6058], ["Ti", 0.1804, 0.9599, 0.7551], ["O", 0.4847, 0.8233, 0.7249], ["O", 0.2983, 0.7992, 0.8679], ["O", 0.2447, 0.2583, 0.855], ["Ti", 0.9014, 0.0447, 0.6364], ["Ca", 0.6338, 0.7439, 0.5695], ["O", 0.0726, 0.4836, 0.8122], ["Ca", 0.7632, 0.0202, 0.5224], ["O", 0.6908, 0.5056, 0.9426], ["O", 0.6024, 0.699, 0.976], ["O", 0.451, 0.6593, 0.7986], ["O", 0.3707, 0.387, 0.9819], ["O", 0.0021, 0.2631, 0.5255]]}, "structure_after_r2scan": {"lattice_angstrom": [[10.88, 0.0, 0.0], [0.0, 10.88, 0.0], [0.0, 0.0, 30.719]], "sites_fractional": [["Si", 0.0126, 0.0191, 0.4418], ["Si", 0.2265, 0.2201, 0.4418], ["Si", 0.9894, 0.4846, 0.4445], ["Si", 0.2691, 0.7758, 0.4462], ["Si", 0.4746, 0.9812, 0.4395], ["Si", 0.7778, 0.2763, 0.4371], ["Si", 0.5221, 0.523, 0.4419], ["Si", 0.7163, 0.741, 0.4531], ["Si", 0.1245, 0.3723, 0.3997], ["Si", 0.372, 0.1248, 0.397], ["Si", 0.1227, 0.8739, 0.4005], ["Si", 0.3732, 0.6291, 0.4014], ["Si", 0.6263, 0.3806, 0.398], ["Si", 0.8793, 0.1283, 0.3958], ["Si", 0.6236, 0.8726, 0.4004], ["Si", 0.8733, 0.6364, 0.4068], ["Si", 0.0031, 0.2523, 0.3524], ["Si", 0.2466, 0.9978, 0.3539], ["Si", 0.9982, 0.7485, 0.3564], ["Si", 0.2508, 0.5008, 0.3559], ["Si", 0.5011, 0.2514, 0.3545], ["Si", 0.7482, 0.999, 0.355], ["Si", 0.4991, 0.7498, 0.3546], ["Si", 0.7561, 0.5073, 0.3559], ["Si", 0.125, 0.125, 0.3099], ["Si", 0.375, 0.375, 0.3099], ["Si", 0.125, 0.625, 0.3099], ["Si", 0.375, 0.875, 0.3099], ["Si", 0.625, 0.125, 0.3099], ["Si", 0.875, 0.375, 0.3099], ["Si", 0.625, 0.625, 0.3099], ["Si", 0.875, 0.875, 0.3099], ["Si", 0.0, 0.0, 0.2656], ["Si", 0.25, 0.25, 0.2656], ["Si", 0.0, 0.5, 0.2656], ["Si", 0.25, 0.75, 0.2656], ["Si", 0.5, 0.0, 0.2656], ["Si", 0.75, 0.25, 0.2656], ["Si", 0.5, 0.5, 0.2656], ["Si", 0.75, 0.75, 0.2656], ["Si", 0.125, 0.375, 0.2214], ["Si", 0.375, 0.125, 0.2214], ["Si", 0.125, 0.875, 0.2214], ["Si", 0.375, 0.625, 0.2214], ["Si", 0.625, 0.375, 0.2214], ["Si", 0.875, 0.125, 0.2214], ["Si", 0.625, 0.875, 0.2214], ["Si", 0.875, 0.625, 0.2214], ["Si", 0.0, 0.25, 0.1771], ["Si", 0.25, 0.0, 0.1771], ["Si", 0.0, 0.75, 0.1771], ["Si", 0.25, 0.5, 0.1771], ["Si", 0.5, 0.25, 0.1771], ["Si", 0.75, 0.0, 0.1771], ["Si", 0.5, 0.75, 0.1771], ["Si", 0.75, 0.5, 0.1771], ["Si", 0.125, 0.125, 0.1328], ["Si", 0.375, 0.375, 0.1328], ["Si", 0.125, 0.625, 0.1328], ["Si", 0.375, 0.875, 0.1328], ["Si", 0.625, 0.125, 0.1328], ["Si", 0.875, 0.375, 0.1328], ["Si", 0.625, 0.625, 0.1328], ["Si", 0.875, 0.875, 0.1328], ["Si", 0.0023, 0.9971, 0.0893], ["Si", 0.2498, 0.2479, 0.0863], ["Si", 0.9976, 0.5011, 0.0855], ["Si", 0.2525, 0.7455, 0.0884], ["Si", 0.4961, 0.0075, 0.0879], ["Si", 0.7467, 0.2518, 0.088], ["Si", 0.5088, 0.4956, 0.087], ["Si", 0.75, 0.7468, 0.0898], ["Si", 0.1217, 0.3709, 0.0409], ["Si", 0.375, 0.1254, 0.0376], ["Si", 0.1257, 0.8685, 0.0445], ["Si", 0.3788, 0.6196, 0.0451], ["Si", 0.6378, 0.3759, 0.0375], ["Si", 0.8723, 0.1234, 0.0473], ["Si", 0.6262, 0.8781, 0.0497], ["Si", 0.8642, 0.6253, 0.0406], ["Si", 0.0123, 0.2177, 0.0007], ["Si", 0.225, 0.0062, 0.9976], ["Si", 0.9702, 0.7761, 0.0018], ["Si", 0.2677, 0.4829, 0.0002], ["Si", 0.4785, 0.2829, 0.9956], ["Si", 0.7665, 0.9801, 0.0048], ["Si", 0.5046, 0.7558, 0.0064], ["Si", 0.7811, 0.4849, 0.987], ["O", 0.4357, 0.695, 0.652], ["O", 0.841, 0.979, 0.8736], ["O", 0.9623, 0.8555, 0.6458], ["O", 0.2114, 0.7271, 0.4934], ["Ti", 0.1722, 0.3161, 0.5363], ["O", 0.5679, 0.5635, 0.8741], ["O", 0.0352, 0.1423, 0.6513], ["O", 0.033, 0.0048, 0.7485], ["Ca", 0.8074, 0.5255, 0.7313], ["O", 0.536, 0.0566, 0.4804], ["O", 0.9558, 0.7682, 0.8301], ["O", 0.2037, 0.2237, 0.5794], ["O", 0.2515, 0.062, 0.796], ["O", 0.2711, 0.2599, 0.4911], ["Ti", 0.8823, 0.067, 0.7408], ["Ti", 0.7757, 0.3106, 0.6149], ["Ti", 0.7979, 0.8043, 0.6647], ["Ti", 0.3399, 0.9027, 0.5824], ["Ti", 0.4644, 0.4727, 0.7698], ["Ti", 0.1479, 0.1447, 0.8342], ["Ti", 0.8537, 0.3189, 0.5246], ["O", 0.6075, 0.5656, 0.7473], ["Ti", 0.956, 0.5847, 0.8348], ["O", 0.0605, 0.5142, 0.4905], ["Ti", 0.1088, 0.7592, 0.6316], ["O", 0.4522, 0.4075, 0.7128], ["O", 0.2007, 0.5536, 0.9604], ["O", 0.8381, 0.4429, 0.5654], ["O", 0.8133, 0.0961, 0.7951], ["O", 0.5818, 0.0346, 0.5668], ["O", 0.2126, 0.7711, 0.6755], ["O", 0.6897, 0.8714, 0.6302], ["O", 0.2861, 0.4265, 0.7836], ["Ti", 0.1473, 0.6145, 0.5321], ["O", 0.7617, 0.7414, 0.8917], ["Ti", 0.3881, 0.6227, 0.6038], ["O", 0.6421, 0.3781, 0.6391], ["O", 0.9957, 0.1713, 0.8687], ["O", 0.1047, 0.404, 0.899], ["Ti", 0.9431, 0.3474, 0.909], ["O", 0.1107, 0.6588, 0.8761], ["O", 0.4455, 0.2056, 0.6528], ["Ca", 0.0909, 0.0416, 0.5432], ["O", 0.9519, 0.2179, 0.9512], ["O", 0.7964, 0.6572, 0.6238], ["Ti", 0.4351, 0.4324, 0.5416], ["O", 0.0883, 0.2478, 0.7914], ["O", 0.6882, 0.8095, 0.8029], ["O", 0.4889, 0.278, 0.5502], ["O", 0.1157, 0.9665, 0.86], ["O", 0.2264, 0.6642, 0.5898], ["O", 0.1864, 0.8089, 0.7872], ["O", 0.4992, 0.7567, 0.9033], ["Ti", 0.6053, 0.7289, 0.757], ["Ti", 0.3734, 0.8358, 0.6836], ["O", 0.8188, 0.9765, 0.6954], ["Ti", 0.1433, 0.8116, 0.8438], ["O", 0.73, 0.805, 0.5005], ["O", 0.9129, 0.0203, 0.5801], ["O", 0.7811, 0.1596, 0.6407], ["Ca", 0.614, 0.3658, 0.8734], ["Ti", 0.0643, 0.5835, 0.9248], ["O", 0.1136, 0.1082, 0.9897], ["O", 0.1732, 0.8966, 0.5934], ["O", 0.0023, 0.4339, 0.7262], ["O", 0.7448, 0.7321, 0.7155], ["Ca", 0.014, 0.0151, 0.9238], ["O", 0.3842, 0.4525, 0.6168], ["O", 0.4563, 0.009, 0.9068], ["O", 0.2555, 0.4721, 0.5413], ["Ti", 0.1384, 0.3754, 0.7588], ["O", 0.374, 0.8799, 0.4585], ["Ti", 0.3715, 0.8737, 0.9202], ["O", 0.4621, 0.4542, 0.4838], ["Ti", 0.4281, 0.6543, 0.857], ["Ca", 0.2511, 0.1347, 0.6575], ["O", 0.0055, 0.6437, 0.5624], ["Ti", 0.804, 0.8314, 0.8455], ["Ti", 0.5891, 0.0972, 0.9225], ["O", 0.2871, 0.9744, 0.7098], ["O", 0.4025, 0.946, 0.637], ["Ti", 0.2129, 0.4186, 0.8491], ["O", 0.9555, 0.9827, 0.4881], ["O", 0.9145, 0.439, 0.9666], ["O", 0.165, 0.2863, 0.7051], ["O", 0.3278, 0.5213, 0.868], ["O", 0.5367, 0.3778, 0.8047], ["O", 0.9194, 0.5272, 0.8905], ["O", 0.6591, 0.147, 0.8735], ["Ti", 0.4775, 0.364, 0.6573], ["O", 0.8823, 0.8949, 0.9856], ["O", 0.6225, 0.6227, 0.4604], ["Ti", 0.4797, 0.1138, 0.5337], ["O", 0.7737, 0.223, 0.5624], ["O", 0.7499, 0.2177, 0.4847], ["O", 0.8174, 0.3108, 0.8725], ["O", 0.9136, 0.393, 0.6419], ["O", 0.0339, 0.6113, 0.646], ["O", 0.8738, 0.3872, 0.4592], ["Ti", 0.8285, 0.1385, 0.8515], ["Ti", 0.6394, 0.6538, 0.9182], ["O", 0.4103, 0.8399, 0.9778], ["O", 0.2286, 0.9544, 0.9467], ["O", 0.5346, 0.2415, 0.9473], ["O", 0.4362, 0.7761, 0.5687], ["O", 0.3342, 0.0294, 0.5435], ["O", 0.128, 0.1117, 0.4553], ["O", 0.6974, 0.0316, 0.9612], ["O", 0.8917, 0.221, 0.7198], ["O", 0.5191, 0.5613, 0.5631], ["O", 0.8359, 0.5551, 0.8008], ["Ca", 0.5926, 0.0557, 0.6408], ["O", 0.0108, 0.7207, 0.9548], ["Ti", 0.0025, 0.3011, 0.6859], ["Ti", 0.9193, 0.5602, 0.6072], ["Ti", 0.1923, 0.9566, 0.7578], ["O", 0.4907, 0.8192, 0.726], ["O", 0.3025, 0.7927, 0.8696], ["O", 0.252, 0.2531, 0.8574], ["Ti", 0.912, 0.0385, 0.6365], ["Ca", 0.6469, 0.7382, 0.5679], ["O", 0.0819, 0.4844, 0.8131], ["Ca", 0.7696, 0.0187, 0.5212], ["O", 0.698, 0.5013, 0.9427], ["O", 0.6105, 0.6957, 0.9761], ["O", 0.4566, 0.6525, 0.7993], ["O", 0.3733, 0.3851, 0.9827], ["O", 0.0112, 0.2628, 0.5264]]}, "definitions": "The barrier for holes is the channel's valence edge less the insulator's, and that for electrons is the insulator's conduction edge less the channel's. By our own rule, the glass's valence edge passes over one filled level for every 20 anions, which in oxides usually puts it 0.2 to 0.7 eV under the highest, and with nitrogen can put it further. Its conduction edge passes over up to as many empty levels that are spread over fewer than ten atoms.", "run_times": ["r²SCAN and HSE06 on the channel's crystal in our DFT code (8 atoms): 26 s on 16 vCPUs (Intel Xeon).", "melt, quench and vibrations of the glass with PET-MAD, 6 runs (112 atoms): 832 to 1,968 s each on 4 vCPUs (AMD EPYC, Intel Xeon).", "r²SCAN relaxation of the glass in our DFT code, 6 runs (112 atoms): 443 to 1,408 s each on 16 vCPUs (Intel Xeon).", "levels of the glass in our DFT code, once with HSE06 and twice with dielectric-dependent PBE0, 6 runs (112 atoms): 625 to 1,072 s each on 16 vCPUs (Intel Xeon).", "melt and quench of the insulator on the channel with PET-MAD, 10 runs (216 atoms): 428 to 1,258 s each on 16 vCPUs (AMD EPYC, Intel Xeon).", "r²SCAN relaxation of the stack in our DFT code, 10 runs (216 atoms): 122 to 504 s each on 16 vCPUs (AMD EPYC, Intel Xeon)."]}